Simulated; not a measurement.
{"formula": "SrCuZn(PO4)2", "space_group": "P-1", "property": "orbital make-up of the electronic states", "method": {"name": "r²SCAN+U (U = 3 eV on Cu), with Löwdin's projections of the states", "program": "our DFT code", "known_error": "In our tests on eleven compounds of Cr to Ni, VASP's U, which acts on other orbitals than our DFT code's, gave the d states 1 to 9 points more of the valence edge, in one made the lowest empty state another band's, and moved the d states' centre up by up to 0.4 eV and the anion's p down by up to 0.6 in the five where those were compared, while another choice of orbitals often changes a share by 10 to 60% of itself."}, "notes": ["Our DFT code projects the states on free atoms' orbitals, made orthogonal by Löwdin's method, and our own script averages over energy, so counts and shares are approximate.", "A shell's centre is the mean energy of the middle 80% of its filled states, over all its element's atoms, and its marks are the means around their 10% and 90% points. Its count includes its share of the bonds, so a formally empty shell has one too.", "What a shell has below the lowest energy that is counted, as in the 2s bands of N, O and F, is left out, so its count can be short.", "In our tests against measurement (in arXiv:1505.05245 and arXiv:2007.11150), r²SCAN put the d states of Zn and Cd 1.6 to 3.2 eV too high.", "Energies are from the valence-band top, and states are counted down to −12 eV, or −17 for Zn 3d. A shell may have gaps between its marks, so its centre is a mean and needn't be a level. Weight in a distant band can pull a mark far out, and the centre too.", "The U lowers the filled states of the shell that it acts on and raises the empty ones, so these figures depend on its size.", "The shares of the highest filled and the lowest empty state are means over any states that are degenerate with them. Those within 0.3 eV can differ, since a flatter band nearby can outweigh that state.", "The rest of the states lies in shells that aren't named, such as most elements' outer s, or in no orbital, as between the atoms. Most metals' empty p shells aren't projected on, so their neighbours' counts and shares take in part of that weight.", "The empty d shell of Sr is projected on for the shares, and not for the counts.", "The d shell of Sr is wide enough to take in part of the neighbours' states, so its weight in the filled states can be too high.", "The remaining notes are on the crystal's structure and ground state.", "In our tests on ten oxides and oxychlorides of divalent Cu, the gap in r²SCAN with a U missed measured ones by 0.4 eV on average, and was from 1.0 too narrow to 0.4 too wide.", "r²SCAN+U can choose the wrong magnetic order, or give one to a crystal that really has none."], "caution": "The crystal's structure or ground state is in some doubt; see the notes after the results.", "structure": {"cell": {"a": 5.551, "b": 6.693, "c": 9.133, "alpha": 109.18, "beta": 102.07, "gamma": 99.44}, "sites": [["Sr", "2i", 0.2452, 0.2005, 0.4408], ["Cu", "2i", 0.1364, 0.8498, 0.0458], ["Zn", "2i", 0.4978, 0.4037, 0.1407], ["P", "2i", 0.1041, 0.5758, 0.2606], ["P", "2i", 0.3411, 0.0244, 0.7983], ["O", "2i", 0.1206, 0.9319, 0.8562], ["O", "2i", 0.1261, 0.4076, 0.1], ["O", "2i", 0.1501, 0.8013, 0.2488], ["O", "2i", 0.1582, 0.4811, 0.71], ["O", "2i", 0.2429, 0.988, 0.6219], ["O", "2i", 0.3168, 0.5627, 0.3914], ["O", "2i", 0.4445, 0.0997, 0.1772], ["O", "2i", 0.463, 0.2696, 0.906]], "relaxed_in": "r²SCAN+U (U = 3 eV on Cu)", "starting_structure": "a calculated one from the Materials Project"}, "values": {"filled_shells": {"Cu 3d": {"electrons_per_atom": 9.2, "centre_eV": -3.14, "lower_mark_eV": -5.5, "upper_mark_eV": -1.1}, "Zn 3d": {"electrons_per_atom": 9.9, "centre_eV": -4.35, "lower_mark_eV": -5.7, "upper_mark_eV": -2.5}, "P 3p": {"electrons_per_atom": 1.0, "centre_eV": -5.12, "lower_mark_eV": -6.5, "upper_mark_eV": -2.4}, "O 2p": {"electrons_per_atom": 5.1, "centre_eV": -2.91, "lower_mark_eV": -6.5, "upper_mark_eV": -0.5}}, "shares_within_0.3_eV_of_the_valence_band_top_percent": {"O 2p": 81, "Cu 3d": 13, "Zn 3d": 2, "Sr 4d": 1, "the rest": 2}, "shares_within_0.3_eV_of_the_conduction_band_bottom_percent": {"Cu 3d": 69, "O 2p": 24, "P 3p": 1, "the rest": 5}, "shares_of_the_highest_filled_state_percent": {"O 2p": 79, "Cu 3d": 15, "Zn 3d": 4, "the rest": 2}, "shares_of_the_lowest_empty_state_percent": {"Cu 3d": 70, "O 2p": 23, "P 3p": 1, "the rest": 6}}, "ground_state": {"method": "r²SCAN+U", "program": "our DFT code", "energy_above_hull_meV_per_atom": 9, "magnetic_order": "antiferromagnetic", "kind_of_order_is_decided_in_this_method": false}, "notes_on_the_results": {"notes": ["The remaining notes are on the crystal's structure and ground state.", "The magnetic order is undecided, since the lowest states are too close to rank with confidence.", "The gap depends on the order: in r²SCAN+U and on the same k-points, another state, with a net moment of 1.0 μB per formula unit, has a gap that is 0.07 eV narrower.", "The electrons with a U may settle in several states, and this is the lowest that a search found in this cell."]}, "run_times": {"this_property": ["Our DFT code, r²SCAN+U single point with density of states, 2 runs (26 atoms, 60 k-points, 693-point k-mesh for the density of states, spin-polarised): 11 to 19 min each on 16 vCPUs (AMD EPYC).", "Of these, the runs added for the analysis of the shells (methods run: r²SCAN+U) used 3.1 vCPU-hours.", "Of these, the runs added for the analysis of the band edges (methods run: r²SCAN+U) used 5.0 vCPU-hours.", "A calculation may also rest on runs that weren't added for it."]}}